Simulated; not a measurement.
{"formula": "Rb3KMn2Cl8", "space_group": "P-3m1", "property": "magnetocrystalline anisotropy and orbital moments", "method": {"name": "r²SCAN with spin–orbit coupling, in the projected form, by second variation", "program": "dft", "known_error": "On insulators with first-row d³ or high-spin d⁵ ions in our tests, it missed the measured anisotropy by up to 0.35 meV per magnetic atom. On eight of those in the DFT code, second variation missed by up to 0.13 meV, which was half of that crystal's measured value, and gave the wrong sign for one with a tiny anisotropy. r²SCAN has no unique form for spins that can tilt. On 60 random magnets with small cells, in the DFT code but with older PAW data and coarser k-meshes, the spin–orbit part in its multicollinear form, which we trust less, differed from the projected form's by a median of 21%, and had the other sign for 6. In the projected form, second variation came within 10% of self-consistent runs for 56 of the 58 of those that had both."}, "notes": ["These values belong to the calculated collinear order, which may well not be the real one, and another order would have others.", "The anisotropy is for 0 K, and includes the dipolar energy. We haven't tested the orbital moments against measurements.", "An element's sites are numbered as they come in the structure.", "The remaining notes are on the crystal's structure and ground state.", "In our tests on five chlorides and bromides, the gap in r²SCAN with a U was up to 1.5 eV too narrow.", "r²SCAN+U+rVV10 can choose the wrong magnetic order, or give one to a crystal that really has none."], "caution": "Some of these results are doubtful; see the notes after them.", "values": {"anisotropy_constant_MJ_per_m3": -0.059, "anisotropy_energy_meV_per_magnetic_atom": -0.083, "easy_plane_at_right_angles_to": "c", "direction_is_clear_of_the_known_error": false, "orbital_moments_μB": {"spins along c": {"Mn": 0.004}, "spins along a": {"Mn": 0.005}}}, "structure": {"cell": {"a": 7.461, "c": 9.326}, "sites": [["Rb", "1a", 0, 0, 0], ["Rb", "2d", "1/3", "2/3", 0.3975], ["K", "1b", 0, 0, 0.5], ["Mn", "2d", "1/3", "2/3", 0.8199], ["Cl", "2d", "1/3", "2/3", 0.0663], ["Cl", "6i", 0.1704, 0.8296, 0.7037]], "relaxed_in": "r²SCAN+U+rVV10 (U = 1.7 eV on Mn)", "starting_structure": "a calculated one from the Alexandria database"}, "ground_state": {"method": "r²SCAN+U+rVV10", "program": "dft", "energy_above_hull_meV_per_atom": 90, "magnetic_order": "antiferromagnetic", "kind_of_order_is_decided_in_this_method": false}, "notes_on_the_results": {"notes": ["In the calculated order, spins are opposed in all of the Mn–Mn pairs at 5.46 Å and in all at 7.36 Å. The real crystal's pattern can be another.", "Spin–orbit coupling is added to the collinear state by second variation. In r²SCAN the spin moments within atomic spheres are Mn ±4.23, Cl1 ±0.05, Cl2 ±0.04 μB. This calculation leaves out the U, so its moments and gap differ from the ground state's. Without spin–orbit coupling, and on a rough k-mesh, the gap is about 4.0 eV.", "The spins come out lying in the plane at right angles to c. Along c they cost 0.083 meV per magnetic atom more, so K = −0.059 MJ/m³. In our tests on insulators semilocal functionals have missed by as much as this K, so which direction is easiest is in some doubt.", "In meV per magnetic atom, the energy along a less that along c is made of −0.072 from spin–orbit coupling in second variation and −0.011 from the dipolar fields between the atoms (without a sample's shape). Half the change in each element's spin–orbit energy is Rb +0.002, K +0.000, Mn −0.049, Cl −0.024. That splits what two elements cause together equally between them, and would add up to the first part if second order were exact.", "Orbital moments are means over a site's atoms, projected on orthogonalised (Löwdin) atomic orbitals, in second variation, and positive where parallel to the atom's spin.", "The dipolar part is summed over the spin density of the run without spin–orbit coupling. It leaves out each atom's field on itself, taking an atom to be all the points that lie nearest to it. With touching spheres as the atoms, it would be −0.018 meV per magnetic atom, in place of −0.011.", "In its projected form, r²SCAN sees the spin density only along the direction that is being tested, so a tilt of the spins away from that direction has no exchange field.", "The finest k-mesh has 144 points, with a smearing of 0.05 eV. The directions are compared by their free energies at that smearing. The PAW data and the cutoff, of 528 eV, are the defaults of the DFT code.", "The remaining notes are on the crystal's structure and ground state.", "The magnetic order is undecided, since the lowest states are too close to rank with confidence.", "The gap depends on the order: in r²SCAN+U+rVV10 and on the same k-points, another state, with a net moment of 10.0 μB per formula unit, has a gap that is 0.08 eV narrower."]}, "run_times": {"this_property": ["r²SCAN single point (14 atoms, 18 k-points, spin-polarised): 38 s on 4 vCPUs (Intel Xeon).", "NumPy and SciPy, dipolar sum over the spin density: 35 s on 4 vCPUs (Intel Xeon).", "r²SCAN single point with force-theorem magnetic anisotropy, continued from the converged state, 2 runs (14 atoms, 18 k-points, spin-polarised): 73 s and 3.4 min (144-point k-mesh for the non-self-consistent bands) on 4 vCPUs (Intel Xeon).", "Together these used 23 vCPU-minutes."]}}